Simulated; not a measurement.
{"formula": "Y4GePTe2", "space_group": "P2/m", "property": "electric field gradients and quadrupole couplings", "method": {"name": "r²SCAN+rVV10", "program": "dft", "known_error": "In our tests on 74 crystals, 83 quadrupole couplings of various elements lay typically 10% from the measured ones, and within 25% four times in five, though small ones can be far off."}, "notes": ["The gradients are for atoms at rest. Vzz is the tensor's principal value of largest size. A coupling is the size of eQVzz/h, for the isotope's tabulated quadrupole moment Q (Stone, IAEA, INDC(NDS)-0833, 2021). A site's number counts its element's sites in the structure's order.", "Spin–orbit coupling is left out, which can move the gradients at and beside Te. In our tests it moved some heavy elements' by next to nothing, and Bi's in Bi₂Se₃ by over half."], "caution": "Some of these results are doubtful; see the notes after them.", "values": {"sites": {"Y1": {"Vzz_1e21_V_per_m2": -1.56, "asymmetry": 0.26}, "Y2": {"Vzz_1e21_V_per_m2": 1.68, "asymmetry": 0.48}, "Ge": {"Vzz_1e21_V_per_m2": 0.86, "asymmetry": 0.52, "Vzz_axis": "at 71° to its shortest bond (to Y)", "isotope": "73Ge", "quadrupole_coupling_size_MHz": 4.07, "highest_NQR_line_MHz": 0.664}, "P": {"Vzz_1e21_V_per_m2": -0.49, "asymmetry": 0.67}, "Te1": {"Vzz_1e21_V_per_m2": 2.6, "asymmetry": 0.09}, "Te2": {"Vzz_1e21_V_per_m2": 3.65, "asymmetry": 0.32}}}, "structure": {"cell": {"a": 7.228, "b": 4.176, "c": 7.434, "beta": 109.02}, "sites": [["Y", "2m", 0.2621, 0, 0.785], ["Y", "2n", 0.2407, 0.5, 0.2178], ["Ge", "1a", 0, 0, 0], ["P", "1e", 0.5, 0.5, 0], ["Te", "1f", 0, 0.5, 0.5], ["Te", "1g", 0.5, 0, 0.5]], "relaxed_in": "r²SCAN+rVV10", "starting_structure": "a calculated one from the Alexandria database"}, "ground_state": {"method": "r²SCAN+rVV10", "program": "dft", "energy_above_hull_meV_per_atom": 3, "magnetic_order": "none"}, "notes_on_the_results": {"notes": ["By Löwdin's projections, Ge's p orbital along the axis of Vzz holds 1.16 electrons, and the two across it 1.15 each on average. These counts move charge from anions to cations, so they compare only between sites with like neighbours, and to about 0.03 electron. In our tests an imbalance of under 0.2 electron followed the gradient poorly.", "At Y1, Y2, P, Te1 and Te2, a coarser mesh of k-points may change the gradient by up to a quarter, or by 0.04 × 10²¹ V/m² where it is small."]}, "run_times": {"this_property": ["r²SCAN+rVV10 single point with electric field gradients, 2 runs (8 atoms): 19 s (936 k-points) and 32 s (1,936 k-points) on 16 vCPUs (AMD EPYC).", "r²SCAN+rVV10 single point (8 atoms, 420 k-points): 15 s on 16 vCPUs (AMD EPYC).", "Together these used 18 vCPU-minutes."]}}